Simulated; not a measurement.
{"formula": "Cs2ReO2S2", "space_group": "C2/c", "property": "orbital make-up of the electronic states", "method": {"name": "r²SCAN+rVV10, with Löwdin's projections of the states", "program": "our DFT code", "known_error": "In our tests on 61 crystals, our DFT code and VASP agreed within 0.05 eV on a centre and 1 point on a share nine times in ten, but another choice of orbitals often changes a share by 10 to 60% of itself, and typically moves a centre by 0.1 eV, or by 0.3 for an early metal's d and 0.7 for a metal's p."}, "notes": ["Our DFT code projects the states on free atoms' orbitals, made orthogonal by Löwdin's method, and our own script averages over energy, so counts and shares are approximate.", "A shell's centre is the mean energy of the middle 80% of its filled states, over all its element's atoms, and its marks are the means around their 10% and 90% points. Its count includes its share of the bonds, so a formally empty shell has one too.", "What a shell has below the lowest energy that is counted, as in the 2s bands of N, O and F, is left out, so its count can be short.", "Energies are from the valence-band top, and states are counted down to −12 eV, or −17 for Cs 5p. A shell may have gaps between its marks, so its centre is a mean and needn't be a level. Weight in a distant band can pull a mark far out, and the centre too.", "The shares of the highest filled and the lowest empty state are means over any states that are degenerate with them. Those within 0.3 eV can differ, since a flatter band nearby can outweigh that state.", "The rest of the states lies in shells that aren't named, such as most elements' outer s, or in no orbital, as between the atoms. Most metals' empty p shells aren't projected on, so their neighbours' counts and shares take in part of that weight.", "The empty d shell of Cs isn't projected on, so the other atoms' shares take in part of that weight.", "These states are calculated without spin–orbit coupling, which would split Cs 5p and Re 5d.", "The remaining notes are on the crystal's structure and ground state.", "r²SCAN+rVV10 can choose the wrong magnetic order, or give one to a crystal that really has none."], "caution": "The crystal's structure or ground state is in some doubt; see the notes after the results.", "values": {"filled_shells": {"Cs 5p": {"electrons_per_atom": 6.0, "centre_eV": -8.98, "lower_mark_eV": -9.3, "upper_mark_eV": -8.0}, "Re 5d": {"electrons_per_atom": 4.5, "centre_eV": -5.61, "lower_mark_eV": -7.0, "upper_mark_eV": -1.8}, "O 2p": {"electrons_per_atom": 4.8, "centre_eV": -5.27, "lower_mark_eV": -7.2, "upper_mark_eV": -3.1}, "S 3p": {"electrons_per_atom": 4.7, "centre_eV": -3.21, "lower_mark_eV": -5.2, "upper_mark_eV": -1.7}}, "shares_within_0.3_eV_of_the_valence_band_top_percent": {"Re 5d": 42, "S 3p": 40, "O 2p": 11, "the rest": 7}, "shares_within_0.3_eV_of_the_conduction_band_bottom_percent": {"Re 5d": 50, "S 3p": 23, "O 2p": 19, "the rest": 9}, "shares_of_the_highest_filled_state_percent": {"Re 5d": 42, "S 3p": 40, "O 2p": 12, "the rest": 6}, "shares_of_the_lowest_empty_state_percent": {"Re 5d": 51, "O 2p": 25, "S 3p": 15, "the rest": 9}}, "structure": {"cell": {"a": 11.636, "b": 7.65, "c": 9.421, "beta": 115.37}, "sites": [["Cs", "8f", 0.1925, 0.0558, 0.3369], ["Re", "4e", 0, 0.5663, 0.25], ["O", "8f", 0.1455, 0.4555, 0.3213], ["S", "8f", 0.0064, 0.2548, 0.9383]], "relaxed_in": "r²SCAN+rVV10", "starting_structure": "a calculated one, made by putting other elements into a structure from the Materials Project or the Crystallography Open Database and relaxing it with the learned potential PET-OMat"}, "ground_state": {"method": "r²SCAN+rVV10", "program": "our DFT code", "energy_above_hull_meV_per_atom": 47, "magnetic_order": "antiferromagnetic"}, "notes_on_the_results": {"notes": ["The highest energy at which Cs 5p holds most of the states is −8.60 eV, and the next band begins 1.65 eV above that.", "The remaining notes are on the crystal's structure and ground state.", "Where a spin is spread over several atoms, as here, the gap in r²SCAN+rVV10 was typically about half of HSE06's in our tests."]}, "run_times": {"this_property": ["Our DFT code, r²SCAN+rVV10 single point with density of states (28 atoms, 48 k-points, 336-point k-mesh for the density of states, spin-polarised): 83 s on 16 vCPUs (AMD EPYC)."]}}